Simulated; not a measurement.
{"formula": "FeTaO4", "space_group": "Cmm2", "property": "Bader charges", "method": {"name": "r²SCAN+U (U = 2.5 eV on Fe), with Bader's analysis of the density", "program": "our DFT code", "known_error": "In our tests on over 100 crystals, our DFT code's and VASP's mean charges of an element differed by 0.01 e in the median, and by about 0.3 e at most, in perchlorates, where our DFT code's match a calculation with all the electrons."}, "notes": ["Sites are numbered by element in the order of the structure's list, and are given only where an element's atoms differ by 0.05 e or more.", "A Bader charge is not an oxidation state: in a salt it's usually smaller, and in an alloy it also counts how the atoms share the space.", "Our own script averages the atoms' charges, and gives any maximum of the density on a bond between two like atoms of a non-metal or metalloid to those atoms.", "The values leave out spin–orbit coupling.", "The remaining notes are on the crystal's structure and ground state.", "In our tests on oxides, the gap in r²SCAN with a U missed measured ones by 0.5 eV on average, and was about as often too wide as too narrow.", "r²SCAN+U can choose the wrong magnetic order, or give one to a crystal that really has none."], "caution": "The crystal's structure or ground state is in some doubt; see the notes after the results.", "values": {"mean_charges_e": {"Fe": 1.99, "Ta": 3.05, "O": -1.26}, "charges_of_unlike_sites_e": {"O1": -1.23, "O2": -1.29, "O3": -1.25, "O4": -1.28, "O5": -1.22, "O6": -1.27}, "mean_basin_volumes_Å3": {"Fe": 7.6, "Ta": 9.0, "O": 12.6}}, "structure": {"cell": {"a": 6.588, "b": 6.646, "c": 9.163}, "sites": [["Fe", "2a", 0, 0, 0], ["Fe", "2a", 0, 0, 0.3242], ["Fe", "2b", 0, 0.5, 0.4948], ["Ta", "2a", 0, 0, 0.6532], ["Ta", "2b", 0, 0.5, 0.1744], ["Ta", "2b", 0, 0.5, 0.8337], ["O", "4d", 0.1985, 0, 0.5007], ["O", "4d", 0.1984, 0, 0.8253], ["O", "4d", 0.2004, 0, 0.1602], ["O", "4e", 0, 0.3007, 0.6689], ["O", "4e", 0, 0.3021, 0.3271], ["O", "4e", 0, 0.3067, 0.9946]], "relaxed_in": "r²SCAN+U (U = 2.5 eV on Fe)", "starting_structure": "a calculated one from the Alexandria database"}, "ground_state": {"method": "r²SCAN+U", "program": "our DFT code", "energy_above_hull_meV_per_atom": 17, "magnetic_order": "ferrimagnetic", "kind_of_order_is_decided_in_this_method": false}, "notes_on_the_results": {"notes": ["The remaining notes are on the crystal's structure and ground state.", "The crystal lies 17 meV per atom above another structure of this formula, one from the Materials Project in space group P2/c.", "The magnetic order is undecided, since the lowest states are too close to rank with confidence.", "The gap depends on the order: in r²SCAN+U and on the same k-points, another state, with opposed spins and no net moment, has a gap that is 0.10 eV wider."]}, "run_times": {"this_property": ["Our DFT code, r²SCAN+U single point with Bader charges (18 atoms, 196 k-points, spin-polarised): 25 s on 16 vCPUs (AMD EPYC)."]}}